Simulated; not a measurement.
{"step": "SiHBr* → SiH* + Br*", "face": "C49-TiSi₂(021)", "about": "Part of a network of reactions for the thermal atomic layer deposition of TiSi2 on itself. The slab was cut from the crystal at rev-vdW-DF2's lattice (a = 3.537, b = 13.585, c = 3.572 Å), and is 8.6 Å thick, with its lowest 56% of atoms held and Si outermost. In rev-vdW-DF2 it had the lowest surface energy, by only 0.1%, of 34 endings of 9 low-index faces that aren't polar, each in its smallest cell, at chemical potentials midway between those of the film's equilibria with its two neighbouring solids. In rev-vdW-DF2's tests of this slab with Cl, CO and an adatom, a finer k-mesh than the energies' moved an energy of adsorption by up to 0.010 eV (0.7%), a wider cell (where the site was the same) by 0.01 eV (0.8%), and more held layers by 0.04 eV (3.3%), where the percentages are of those energies' mean size. By rev-vdW-DF2's static energies this ending would take up more Si even at the film's Si-poor limit, so a lone fragment here binds to a face that would probably be partly covered. The solid TiSi2 of a cycle's reactions is the usual form, against which this one's static energy is -0.015 eV an atom in rev-vdW-DF2. The film is taken to be this form of the crystal, though it may grow in another, or be amorphous.", "method": "Plane-wave PAW DFT in our DFT code. rev-vdW-DF2 made the structures and vibrations, from starts that learned potentials proposed, and r²SCAN+rVV10, optB88-vdW and RPBE are single points on those structures. optB88-vdW is close kin to rev-vdW-DF2, so their agreement shows little, and RPBE has no dispersion, so it binds large fragments too weakly. A star marks what is adsorbed. Each fragment is alone in its cell on a clean face, where a film that grows is crowded and rough. Energies are electronic, with no zero-point energy unless they say so. The slab is Ti30Si60, with its lowest 50 atoms held, in a cell of 1.36 nm² by 25 Å, with a dipole correction. Its k-mesh is 2×2 shifted for structures and 3×3 for energies, which are extrapolated from a Gaussian smearing of 0.2 eV. Each energy had a search for lower electronic states. rev-vdW-DF2's also tested for a magnet, and the other methods have spin only where it found one. Wavenumbers are with the slab held still, so by the reduced mass the stretch of a bond to one of its atoms is too low, by up to about half where that atom is much the lighter. Reactants and products are each at their lowest found, and apart, from runs that aren't among those timed here. Atoms count as bonded within 1.22 times the sum of their covalent radii plus 0.1 Å, and hollows of different stacking aren't told apart.", "search": "The learned potential PET-MAD began 18 scans and 40 guesses with the bonds half made, and refined the lowest, which it also tried at 24 other places. Another learned potential climbed from 32 copies of the lowest tops. DFT tried 3 of the lowest paths, and a lower one may exist. Moves between sites and conformers are taken to be faster than the step. One calculator jumped between all these structures, which is the likely cause of any warning on its trajectory's energy.", "known_errors": ["Against 15 barriers of small molecules on Ru, Rh, Ir and NiAl, derived from measurements (three are those of functionals that match molecular beams, one of them RPBE), the mean absolute error was 0.41 eV (46% of the mean size) in rev-vdW-DF2, 0.50 (55%) in r²SCAN+rVV10, 0.35 (39%) in optB88-vdW and 0.16 (18%) in RPBE. On average rev-vdW-DF2 put the 7 from the gas 0.56 eV (77%) too low, the 5 splittings on the surface 0.29 eV (31%) too low and the 3 recombinations 0.28 eV (22%) too high. In rev-vdW-DF2, 29 differences between them of over 0.2 eV (0.87 on average) were 58% off, and 86% had the right sign. So rev-vdW-DF2 missed our pass mark (0.2 eV and 25%, with differences under 50% off and 85% right in sign). RPBE met it. Trends between faces are barely tested. No measured case had a halogen, a precursor or a large ligand, or was on Mo or a silicide.", "A random 162 steps were searched again on PET-MAD alone, about three times as hard and from another seed. In rev-vdW-DF2 its top was over 0.1 eV lower (about 14% of a typical barrier) in 24, and that much higher in 11. Only 10 of the lower ones were converged saddles that lead to the products, and those were at most 0.5 eV lower.", "As a test of the program alone, VASP made r²SCAN+rVV10 single points on the same structures for 1099 steps of smaller fragments without spin. Its barriers differed from our DFT code's by a mean 0.004 eV (0.6% of their mean size), and by at most 0.03."], "outcome": "The top is a saddle that was converged on DFT's forces, with a negative curvature along its mode. DFT relaxations from its two sides gave the structures before and after it. Those could stop at 0.05 eV/Å, so either may be a shelf and no true minimum.", "top_above_the_reactants_eV": {"rev-vdW-DF2": 0.13, "r²SCAN+rVV10": 0.25, "optB88-vdW": 0.16, "RPBE": 0.19, "range": "0.12 eV, 66% of their mean size (0.12 eV without RPBE)"}, "reaction_energy_eV": {"rev-vdW-DF2": -0.73, "r²SCAN+rVV10": -0.75, "optB88-vdW": -0.62, "RPBE": -0.51, "range": "0.24 eV, 37% of their mean size (0.13 eV without RPBE)", "signs": "agree"}, "rates": {"about": "By transition-state theory, at kT/h over the highest in free energy of the top and the two sides, with no tunnelling, diffusion or count of equivalent paths. Where two fragments meet, a constant is per site, and is to be multiplied by both coverages. The adsorbate's atoms vibrate harmonically on a rigid slab, with imaginary modes and those under 50 cm⁻¹ raised to that, which understates the entropy of what is loosely bound.", "°C": [200, 300, 400], "forward": {"rev-vdW-DF2_zero_point_change_to_the_top_eV": -0.03, "rev-vdW-DF2_prefactor_over_the_top_at_300_°C_per_s": "3.4e+12", "log10_rate_constant_per_s": {"rev-vdW-DF2": [11.4, 11.6, 11.8], "r²SCAN+rVV10": [10.2, 10.6, 10.9], "optB88-vdW": [11.1, 11.4, 11.6], "RPBE": [10.8, 11.1, 11.4], "range": [1.2, 1.0, 0.9], "range_without_RPBE": [1.2, 1.0, 0.9]}}, "backward": {"rev-vdW-DF2_zero_point_change_to_the_top_eV": -0.01, "rev-vdW-DF2_prefactor_over_the_top_at_300_°C_per_s": "6.2e+12", "log10_rate_constant_per_s": {"rev-vdW-DF2": [3.7, 5.3, 6.4], "r²SCAN+rVV10": [2.3, 4.1, 5.4], "optB88-vdW": [4.6, 6.0, 7.1], "RPBE": [5.4, 6.7, 7.6], "range": [3.1, 2.6, 2.2], "range_without_RPBE": [2.3, 1.9, 1.7]}}}, "in_rev-vdW-DF2": {"apart": {"SiHBr*": "Si to 2 Si", "Br*": "Br to 1 Si and 1 Ti", "SiH*": "Si to 4 Si and 2 Ti"}, "along_the_path": {"before": {"eV_against_the_top_on_the_structures_mesh": -0.03, "parting_Si1–Br3_Å": 2.36, "bonded": "Si to 2 Si and 1 Ti"}, "top": {"eV_against_the_top_on_the_structures_mesh": 0.0, "parting_Si1–Br3_Å": 2.67, "bonded": "Si to 2 Si and 1 Ti; Br to 1 Si"}, "after": {"eV_against_the_top_on_the_structures_mesh": -0.15, "parting_Si1–Br3_Å": 3.73, "bonded": "Si to 2 Si and 1 Ti; Br to 1 Si"}}, "at_the_top": {"bonds_to_the_slab_Å": {"Si1–Si(s)": [2.37, 2.47], "Si1–Ti(s)": [2.56], "Br3–Si(s)": [2.52]}, "own_bonds_Å": {"Si1–H2": 1.49, "Si1–Br3": 2.67}, "bader_charge_e": -0.37, "bader_charges_e": {"Si1": 0.74, "H2": -0.58, "Br3": -0.53}, "work_function_eV": {"clean": 4.95, "with_it": 5.01}, "d_band_centre_of_the_bonded_atoms_when_clean_eV": 1.01, "largest_move_of_a_slab_atom_Å": 0.17, "wavenumbers_cm-1": "54i 44 75 146 226 285 429 608 2132", "structure_Å": "Si1 0.00 0.00 1.10; H2 -0.19 0.73 2.39; Br3 0.80 -2.16 2.44; Ti(s) 0.47 -0.70 -1.32; Si(s) 0.35 1.98 -0.33; Si(s) -1.99 -0.82 0.13; Si(s) 0.67 -3.03 0.07"}}, "run_times": ["a search for a fragment's poses with the learned potential PET-MAD (93 atoms): 121 s on 16 vCPUs (AMD EPYC).", "a search for a step's saddles with the learned potential PET-MAD (93 atoms): 512 s on 16 vCPUs (AMD EPYC).", "rev-vdW-DF2 search for a saddle and its ends in our DFT code, with the learned potential PET-MAD choosing the steps (93 atoms): 867 s on 16 vCPUs (Intel Xeon).", "rev-vdW-DF2 relaxation of a slab in our DFT code (90 atoms): 52 s on 16 vCPUs (Intel Xeon).", "rev-vdW-DF2 single point on a slab in our DFT code, with a search for lower electronic states, 3 runs (90 to 93 atoms): 31 to 486 s each on 16 vCPUs (AMD EPYC, Intel Xeon).", "r²SCAN+rVV10 single point on a slab in our DFT code, with a search for lower electronic states, 2 runs (90 to 93 atoms): 119 to 442 s each on 16 vCPUs (AMD EPYC, Intel Xeon).", "optB88-vdW single point on a slab in our DFT code, with a search for lower electronic states, 2 runs (90 to 93 atoms): 33 to 50 s each on 16 vCPUs (AMD EPYC).", "RPBE single point on a slab in our DFT code, with a search for lower electronic states, 2 runs (90 to 93 atoms): 44 to 45 s each on 16 vCPUs (AMD EPYC).", "searches for saddles and their ends with a learned potential, and not DFT (93 atoms): 19 s on one shared H100.", "rev-vdW-DF2 force constants of an adsorbate by finite differences in our DFT code (93 atoms): 230 s on 16 vCPUs (AMD EPYC)."]}